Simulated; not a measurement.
{"formula": "ScSbSe3", "space_group": "R3m", "property": "point defect", "of": {"defect": "Sc vacancy"}, "method": {"name": "r²SCAN+rVV10 supercell at one k-point, searched from several starting structures in PBEsol, corrected for its size, and set against HSE06's band edges", "program": "VASP 6.6.1, with our DFT code for the band edges and the permittivity, and pydefect 0.10.1 for the correction"}, "notes": ["Charges from +1 to −3 were calculated, in a supercell of 50 atoms whose images lie 10.4 Å apart. There, at one mean-value k-point, away from Γ, VASP relaxed 24 defect structures with PBEsol, and then, with r²SCAN+rVV10, the best at each charge that the defect held. A relaxation stops, often at its first step in the second functional, once it is predicted to gain under 4 meV more in the first or 8 meV in the second, and that gain is counted. One that runs out of steps may have up to 50 meV left. The size correction (after Kumagai and Oba) uses a static permittivity of 12 to 53 by axis.", "At a charge of −1 or above, the vacancy's holes can bond the anions around it in many ways. So further starting structures brought those anions together, or moved one towards the empty site. The most promising new structures, if any, were also relaxed in r²SCAN+rVV10, and count where it finds them clearly lower. A still lower one isn't ruled out.", "Only the nearest neighbours are listed, so longer bonds may be left out.", "The remaining notes are on the crystal's structure and ground state.", "Without spin–orbit coupling, a narrow gap in r²SCAN+rVV10 of a compound of Sb, Te, Hg or Tl can be too wide as well as too narrow.", "With spin–orbit coupling a gap in r²SCAN+rVV10 is usually too narrow, so it needn't be nearer the real one than the gap without."], "caution": "Some of these results are doubtful; see the notes after them.", "values": {"host_band_gap_eV": 1.24, "stable_charges": [0, -1, -2, -3], "further_charges_may_be_stable": true, "transition_levels": [{"charges": "0/-1", "above_valence_band_eV": 0.01, "below_conduction_band_eV": 1.23, "kind": "shallow acceptor"}, {"charges": "-1/-2", "above_valence_band_eV": 0.04, "below_conduction_band_eV": 1.2, "kind": "shallow acceptor"}, {"charges": "-2/-3", "above_valence_band_eV": 0.09, "below_conduction_band_eV": 1.15, "kind": "shallow acceptor"}], "formation_energy_with_fermi_level_at_valence_band_top_eV": {"+1": 1.69, "0": 1.57, "-1": 1.58, "-2": 1.62, "-3": 1.71}, "formation_energy_with_fermi_level_in_mid_gap_eV": -0.15, "growth_for_these_energies": {"favours_the_defect": "most", "chemical_potentials_from_elements_at_0_K_eV": {"Sc": -4.93}, "in_equilibrium_with": ["the phases into which the crystal would decompose, in its place", "solid Sb₂Se₃ from the Materials Project", "solid Sc₂Se₃ from the Materials Project", "solid SbSe₂ (structure by analogy)"]}, "opposite_growth": {"chemical_potentials_from_elements_at_0_K_eV": {"Sc": -4.22}, "in_equilibrium_with": ["the phases into which the crystal would decompose, in its place", "elemental Sb", "solid Sb₂Se₃ from the Materials Project", "solid Sc₂Se₃ from the Materials Project"], "adds_to_formation_energy_eV": 0.71}}, "structure": {"cell": {"a": 3.935, "c": 28.501}, "sites": [["Sc", "3a", 0, 0, 0], ["Sb", "3a", 0, 0, 0.2031], ["Se", "3a", 0, 0, 0.38], ["Se", "3a", 0, 0, 0.6077], ["Se", "3a", 0, 0, 0.8157]], "relaxed_in": "r²SCAN+rVV10", "starting_structure": "a calculated one, made by putting other elements into a structure from the Materials Project or the Crystallography Open Database and relaxing it with the learned potential PET-OMat"}, "ground_state": {"method": "r²SCAN+rVV10", "program": "our DFT code", "energy_above_hull_meV_per_atom": 41, "magnetic_order": "none"}, "notes_on_the_results": {"notes": ["Aligned by the mean electrostatic potential, HSE06's valence-band top lies 0.09 eV below r²SCAN+rVV10's, and its conduction-band bottom 0.05 eV above r²SCAN+rVV10's, whose gap is 1.10 eV with the supercell's settings. These values leave out spin–orbit coupling, which narrows the ground state's gap by 0.26 eV. Unless it is said below, a deep level stays put while those edges move, so its depth changes by that edge's shift.", "The level (0/−1) is shallow: no deeper state of its hole was found by a search that began in PBEsol, and a hydrogen-like model with a calculated band mass of 0.77 free-electron masses binds it by roughly 0.01 eV. The level (−1/−2) is shallow: no deeper state of its hole was found by a search that began in PBEsol, and a hydrogen-like model with a calculated band mass of 0.77 free-electron masses binds it by roughly 0.04 eV. The level (−2/−3) is shallow: no deeper state of its hole was found by a search that began in PBEsol, and a hydrogen-like model with a calculated band mass of 0.77 free-electron masses binds it by roughly 0.09 eV. No positive state was found to be stable in the gap (though +1 misses by only 0.11 eV).", "At a charge of −3, its 6 nearest Se (at first 2.63 to 2.83 Å away) move about 0.05 Å outwards.", "At a charge of +1 it or the atoms near it can rearrange, but the best such structure that was found misses being stable by 0.11 eV where it comes nearest: one Se atom nearby moves 2.4 Å, into the empty site, and then has 2 Se at 2.42 Å.", "These energies put the crystal 41 meV per atom above its competing phases of other formulas, so it is taken as level with them, which narrows the chemical potentials' range or fixes them.", "With the Fermi level at the valence-band top, Sb on Sc's site and a distant vacancy of Sb together cost 1.7 eV less, so there this vacancy may turn into such a pair.", "With the Fermi level less than 0.67 eV below the conduction-band bottom its energy is below zero, so it would form until it had pushed the Fermi level back.", "The remaining notes are on the crystal's structure and ground state.", "Another structure of this formula, one from Alexandria in space group P2_1/m, lies 14 meV per atom below the crystal."], "on_the_method": {"known_error": "This sort of defect wasn't checked systematically, but donors' levels deeper than 0.1 eV were 0.4 eV from measured ones on average, and anion vacancies' 0.6 eV; formation energies were 0.5 eV off for Schottky and Frenkel pairs, nearly all in halides, and a like calculation of neutral oxygen vacancies was 0.8 eV off."}}, "run_times": {"this_property": ["Our DFT code, r²SCAN single point, 2 runs (5 atoms): 6 s (100 k-points) and 7 s (392 k-points) on 4 vCPUs (AMD EPYC).", "Our DFT code, r²SCAN single point with band energies, 4 runs (5 atoms, 100 k-points): from 7 s (bands at 60 k-points) to 9 s (bands at 19 k-points) on 4 vCPUs (AMD EPYC), summing to 31 s.", "Our DFT code, HSE06 single point with band energies (5 atoms, 121 k-points, bands at 3 k-points): 56 s on 16 vCPUs (AMD EPYC).", "Our DFT code, r²SCAN single point with band energies (5 atoms, 169 k-points, bands at 4 k-points): 7 s on 4 vCPUs (AMD EPYC).", "Our DFT code, r²SCAN DFPT Γ-point phonons, permittivity and Born charges with their ground state (5 atoms, 242 k-points, further k-points of its own for the field's response): 38 s on 16 vCPUs (AMD EPYC).", "pydefect, finite-size charge corrections, 28 runs: 2 to 4 s each on 4 vCPUs, summing to 61 s.", "Its runs, timed or not, include those on the perfect crystal, and any on an element, but not those behind its hull of competing phases."]}}